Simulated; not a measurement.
{"material": "amorphous Ta₀.₇Ho₀.₃O₂.₂ on Ge", "family": "amorphous insulators on silicon, germanium and other cubic channels", "design": {"channel": "Ge", "host": "Ta", "guest": "Ho", "share": 0.3, "nitrogen": 0}, "what": "one periodic stack of amorphous Ta₀.₇Ho₀.₃O₂.₂ and Ge(001), with two interfaces", "formula": "Ho12Ta28Ge88O104", "method": "A stack is periodic, with two abrupt interfaces on Ge(001), and has no native oxide, interlayer, hydrogen or fixed charge. The insulator has just enough extra anions to take the electrons of the faces' cut bonds. The insulator was melted and quenched between the faces by the learned potential PET-MAD, with every mass set to 25 u, under restraints that keep the channel whole, its back bonds free of anions, the anions apart and the film unpolarised. Then r²SCAN relaxed it for up to about eight steps at one k-point, with the channel's inner planes held, and lined up the two sides by the potentials at their atoms. The insulator's edges are medians over 6 cells of the glass alone, which PET-MAD quenched and r²SCAN relaxed. They are from PBE0 with 1/ε∞ of exact exchange, in one snapshot of PET-MAD's zero-point and 300 K vibrations. The channel's edges are HSE06's at r²SCAN's lattice, with the valence edge raised as spin–orbit coupling raises r²SCAN's. The code is our DFT code, but for the channel's lattice and spin–orbit shift and the glass's ε∞, which are VASP's.", "check_against_measurements": {"summary": "This method failed its check, against internal photoemission from one group on 12 channels and photoemission from seven groups on silicon. Between channels, a change in the insulator's conduction edge over the channel's valence edge was 0.68 eV off (root mean square), where 0.5 was allowed and predicting no change gives 0.70. A change of insulator was 0.69 eV off for electrons, against 0.64, and 0.87 for holes, against 0.92. Without silica, both were about twice as far off as predicting no change. Against internal photoemission, the conduction edges of insulators other than silica lay 0.5 eV too low on silicon, on average, and 0.5 eV too high on germanium. Barriers for holes were 0.7 eV too high on average, and Al₂O₃'s and HfO₂'s on silicon 0.9 to 2.3 eV too high. Nine of the alloy channels weren't compared, SiGe among them. The channel's gap, which the barrier for electrons subtracts, is unchecked, as are the density, the permittivity and the bonds.", "properties": {}}, "known_limit": "Where our DFT code holds a lanthanide's 4f shell in the core, it uses pslibrary's PAW files with an added f projector. That projector was set by agreement with VASP, so a repeat in VASP isn't wholly independent.", "caveats": ["The potential feels no long-range field, and it sets where the ions near the interface end up, and so the interface's dipole. Melting eight pairs again in r²SCAN moved their mean barriers by up to 0.7 eV, and the standard errors leave that out.", "A stack has a gap if r²SCAN gives it over 0.3 eV at its one k-point. The others are averaged in, and the mean is unsound if they are the majority.", "The learned potential treated Ho as Y. DFT has Ho with its 4f shell in the core, so the edges leave out any 4f levels.", "By our own rule, a cell is partly crystallised if its cations' strongest Bragg peak is over half a perfect crystal's. Glassy ones have 0.15 to 0.4 of it, and some lie between.", "The hybrid's gaps of these glasses can miss those of real films by about 2 eV either way. Silica's is 9.9 eV against a measured 8.9 (Afanas'ev and Stesmans, 2000)."], "this_stack": {"electron_barrier_ev": 1.866, "hole_barrier_ev": 3.283, "r2scan_gap_at_one_k_point_ev": 0.834}, "mean_of_all_stacks": {"electron_barrier_ev": 1.82, "hole_barrier_ev": 3.329, "percent_with_a_gap": 100.0}, "partly_crystallised": false, "strongest_bragg_peak_of_the_cations": 0.274, "mean_atom_of_the_channel_faces": {"bonds_to_insulator_anions": 2.125, "bonds_to_insulator_cations": 0.0, "bonds_along_the_face": 0.0, "share_with_under_four_bonds": 0.0}, "largest_force_left_ev_angstrom": 0.059, "quench_ps": 13.8, "structure_from_learned_potential": {"lattice_angstrom": [[11.361, 0.0, 0.0], [0.0, 11.361, 0.0], [0.0, 0.0, 32.726]], "sites_fractional": [["Ge", 0.0206, 0.0155, 0.4331], ["Ge", 0.227, 0.2315, 0.4346], ["Ge", 0.002, 0.4895, 0.4277], ["Ge", 0.2814, 0.778, 0.4331], ["Ge", 0.4886, 0.9806, 0.4227], ["Ge", 0.7909, 0.2863, 0.4355], ["Ge", 0.5212, 0.5267, 0.4386], ["Ge", 0.7501, 0.7301, 0.4456], ["Ge", 0.1292, 0.3683, 0.3872], ["Ge", 0.3706, 0.1292, 0.3891], ["Ge", 0.1324, 0.878, 0.3904], ["Ge", 0.3795, 0.6257, 0.3922], ["Ge", 0.6298, 0.3804, 0.3953], ["Ge", 0.8797, 0.1297, 0.3918], ["Ge", 0.6451, 0.865, 0.3927], ["Ge", 0.876, 0.63, 0.3928], ["Ge", 0.0001, 0.2488, 0.3459], ["Ge", 0.2509, 0.0025, 0.3459], ["Ge", 0.0014, 0.7526, 0.349], ["Ge", 0.2538, 0.5015, 0.3482], ["Ge", 0.5036, 0.2551, 0.3496], ["Ge", 0.7534, 0.0024, 0.3489], ["Ge", 0.5067, 0.7502, 0.3485], ["Ge", 0.7508, 0.5038, 0.3488], ["Ge", 0.125, 0.125, 0.3038], ["Ge", 0.375, 0.375, 0.3038], ["Ge", 0.125, 0.625, 0.3038], ["Ge", 0.375, 0.875, 0.3038], ["Ge", 0.625, 0.125, 0.3038], ["Ge", 0.875, 0.375, 0.3038], ["Ge", 0.625, 0.625, 0.3038], ["Ge", 0.875, 0.875, 0.3038], ["Ge", 0.0, 0.0, 0.2604], ["Ge", 0.25, 0.25, 0.2604], ["Ge", 0.0, 0.5, 0.2604], ["Ge", 0.25, 0.75, 0.2604], ["Ge", 0.5, 0.0, 0.2604], ["Ge", 0.75, 0.25, 0.2604], ["Ge", 0.5, 0.5, 0.2604], ["Ge", 0.75, 0.75, 0.2604], ["Ge", 0.125, 0.375, 0.217], ["Ge", 0.375, 0.125, 0.217], ["Ge", 0.125, 0.875, 0.217], ["Ge", 0.375, 0.625, 0.217], ["Ge", 0.625, 0.375, 0.217], ["Ge", 0.875, 0.125, 0.217], ["Ge", 0.625, 0.875, 0.217], ["Ge", 0.875, 0.625, 0.217], ["Ge", 0.0, 0.25, 0.1736], ["Ge", 0.25, 0.0, 0.1736], ["Ge", 0.0, 0.75, 0.1736], ["Ge", 0.25, 0.5, 0.1736], ["Ge", 0.5, 0.25, 0.1736], ["Ge", 0.75, 0.0, 0.1736], ["Ge", 0.5, 0.75, 0.1736], ["Ge", 0.75, 0.5, 0.1736], ["Ge", 0.125, 0.125, 0.1302], ["Ge", 0.375, 0.375, 0.1302], ["Ge", 0.125, 0.625, 0.1302], ["Ge", 0.375, 0.875, 0.1302], ["Ge", 0.625, 0.125, 0.1302], ["Ge", 0.875, 0.375, 0.1302], ["Ge", 0.625, 0.625, 0.1302], ["Ge", 0.875, 0.875, 0.1302], ["Ge", 0.9942, 0.0038, 0.087], ["Ge", 0.2583, 0.2444, 0.0867], ["Ge", 0.0092, 0.4928, 0.0871], ["Ge", 0.2515, 0.7498, 0.083], ["Ge", 0.5005, 0.9986, 0.0834], ["Ge", 0.7452, 0.2515, 0.0843], ["Ge", 0.4998, 0.4998, 0.0854], ["Ge", 0.7534, 0.7442, 0.087], ["Ge", 0.1576, 0.389, 0.0453], ["Ge", 0.3719, 0.1211, 0.0376], ["Ge", 0.1142, 0.8784, 0.0435], ["Ge", 0.3804, 0.6206, 0.0376], ["Ge", 0.6288, 0.385, 0.0398], ["Ge", 0.8776, 0.1306, 0.0403], ["Ge", 0.633, 0.8695, 0.0425], ["Ge", 0.8729, 0.6082, 0.0458], ["Ge", 0.0213, 0.2672, 0.008], ["Ge", 0.1977, 0.0341, 0.9983], ["Ge", 0.9874, 0.7422, 0.0035], ["Ge", 0.3029, 0.4826, 0.9826], ["Ge", 0.4919, 0.2617, 0.9956], ["Ge", 0.7867, 0.9623, 0.9986], ["Ge", 0.5318, 0.7295, 0.995], ["Ge", 0.753, 0.5188, 0.9877], ["O", 0.8348, 0.8963, 0.7179], ["O", 0.436, 0.8255, 0.7916], ["O", 0.4768, 0.4934, 0.4899], ["O", 0.8865, 0.8464, 0.9751], ["O", 0.2375, 0.6262, 0.5566], ["O", 0.2165, 0.4604, 0.8421], ["O", 0.545, 0.3951, 0.7006], ["O", 0.6428, 0.1525, 0.8811], ["O", 0.4875, 0.4963, 0.8725], ["O", 0.1186, 0.1235, 0.456], ["O", 0.8527, 0.5661, 0.9466], ["Ta", 0.0072, 0.1994, 0.6677], ["Ta", 0.9366, 0.6608, 0.8398], ["O", 0.7247, 0.2504, 0.5777], ["O", 0.39, 0.8832, 0.4487], ["Ta", 0.8512, 0.9195, 0.7728], ["O", 0.374, 0.5709, 0.9432], ["Ta", 0.611, 0.4615, 0.7503], ["O", 0.982, 0.0117, 0.7801], ["O", 0.175, 0.1893, 0.6495], ["O", 0.8898, 0.1724, 0.8468], ["O", 0.2514, 0.6577, 0.6812], ["O", 0.8989, 0.3909, 0.4515], ["O", 0.4356, 0.3987, 0.7684], ["O", 0.2647, 0.2838, 0.4819], ["Ta", 0.1475, 0.5208, 0.7976], ["O", 0.4444, 0.9961, 0.946], ["Ho", 0.058, 0.1863, 0.7901], ["Ta", 0.4929, 0.9527, 0.6656], ["O", 0.3984, 0.2529, 0.6177], ["O", 0.4475, 0.0101, 0.8699], ["O", 0.7068, 0.6981, 0.5921], ["Ta", 0.6998, 0.2833, 0.9196], ["Ta", 0.4544, 0.6457, 0.9012], ["O", 0.1029, 0.1523, 0.9802], ["O", 0.9068, 0.7767, 0.8838], ["O", 0.836, 0.0478, 0.5382], ["O", 0.6391, 0.2444, 0.6486], ["O", 0.3569, 0.7199, 0.8661], ["O", 0.9569, 0.943, 0.4743], ["O", 0.0344, 0.345, 0.9077], ["Ho", 0.2484, 0.8017, 0.8136], ["O", 0.5896, 0.5988, 0.7944], ["O", 0.1182, 0.2005, 0.8545], ["O", 0.9765, 0.2801, 0.6192], ["O", 0.7134, 0.3754, 0.8721], ["O", 0.2627, 0.1706, 0.7689], ["O", 0.8943, 0.8465, 0.5822], ["O", 0.2633, 0.5916, 0.7647], ["O", 0.5279, 0.3727, 0.5702], ["Ta", 0.4824, 0.0176, 0.5209], ["O", 0.6356, 0.3923, 0.8041], ["Ta", 0.265, 0.1635, 0.7057], ["Ta", 0.5772, 0.7898, 0.5949], ["O", 0.6194, 0.6637, 0.8821], ["O", 0.7502, 0.2386, 0.4854], ["O", 0.545, 0.0445, 0.4687], ["Ho", 0.7318, 0.2219, 0.812], ["O", 0.1356, 0.4723, 0.6229], ["O", 0.578, 0.1937, 0.9532], ["Ho", 0.1734, 0.1767, 0.528], ["O", 0.0281, 0.5201, 0.537], ["O", 0.4879, 0.6385, 0.5755], ["Ta", 0.3128, 0.0039, 0.9066], ["Ta", 0.0184, 0.4164, 0.5856], ["O", 0.5255, 0.5998, 0.7243], ["O", 0.4306, 0.2016, 0.7238], ["O", 0.953, 0.3873, 0.9812], ["Ta", 0.986, 0.1815, 0.8908], ["Ho", 0.0608, 0.8548, 0.9155], ["O", 0.2131, 0.9415, 0.9531], ["O", 0.1088, 0.6792, 0.8252], ["O", 0.8944, 0.507, 0.5994], ["O", 0.3815, 0.3483, 0.9692], ["O", 0.3422, 0.0268, 0.6828], ["Ta", 0.4043, 0.2468, 0.7912], ["Ta", 0.5857, 0.2223, 0.7029], ["O", 0.6691, 0.8249, 0.7758], ["Ta", 0.2617, 0.3448, 0.6281], ["O", 0.27, 0.3316, 0.6915], ["O", 0.6661, 0.6527, 0.9785], ["Ho", 0.7408, 0.767, 0.9204], ["O", 0.6777, 0.4143, 0.9537], ["O", 0.7022, 0.5244, 0.5326], ["Ta", 0.1158, 0.7097, 0.71], ["Ta", 0.8222, 0.2097, 0.5364], ["O", 0.1616, 0.8111, 0.751], ["Ho", 0.3567, 0.4995, 0.7109], ["O", 0.7994, 0.7498, 0.4949], ["O", 0.6483, 0.8796, 0.6381], ["O", 0.9711, 0.2797, 0.5399], ["O", 0.7057, 0.9667, 0.9511], ["Ta", 0.5481, 0.5105, 0.5423], ["O", 0.207, 0.9131, 0.8712], ["Ta", 0.6368, 0.5179, 0.8461], ["O", 0.968, 0.5261, 0.8], ["O", 0.0235, 0.7862, 0.6719], ["Ta", 0.5404, 0.7466, 0.7569], ["O", 0.1944, 0.3108, 0.5754], ["O", 0.4328, 0.8103, 0.6284], ["O", 0.9998, 0.0294, 0.9104], ["O", 0.5455, 0.8796, 0.5468], ["Ta", 0.9338, 0.4302, 0.7471], ["O", 0.5049, 0.8332, 0.7093], ["O", 0.0294, 0.5739, 0.7262], ["O", 0.508, 0.7672, 0.9421], ["O", 0.0248, 0.7571, 0.5257], ["O", 0.1794, 0.4636, 0.9489], ["O", 0.6211, 0.6407, 0.4503], ["O", 0.5128, 0.0589, 0.6189], ["O", 0.7915, 0.5836, 0.8449], ["Ta", 0.5817, 0.0254, 0.9142], ["Ho", 0.3125, 0.6482, 0.6158], ["Ta", 0.9556, 0.9208, 0.5343], ["O", 0.5918, 0.0523, 0.6971], ["O", 0.098, 0.5616, 0.4611], ["O", 0.7426, 0.0303, 0.7963], ["O", 0.6464, 0.9066, 0.8799], ["O", 0.8435, 0.2208, 0.9294], ["O", 0.921, 0.0673, 0.6577], ["O", 0.7744, 0.4926, 0.7401], ["Ho", 0.2375, 0.332, 0.8905], ["O", 0.2727, 0.1533, 0.9144], ["Ho", 0.8517, 0.6468, 0.5527], ["O", 0.3615, 0.4783, 0.6385], ["Ta", 0.1337, 0.6398, 0.5135], ["O", 0.6849, 0.269, 0.7434], ["O", 0.0595, 0.6794, 0.96], ["Ho", 0.8645, 0.8853, 0.6521], ["O", 0.9489, 0.3289, 0.7001], ["O", 0.3276, 0.05, 0.5258], ["Ta", 0.5551, 0.2174, 0.5997], ["O", 0.3635, 0.2711, 0.8434], ["O", 0.0775, 0.0121, 0.5485], ["O", 0.8975, 0.777, 0.7995], ["O", 0.5335, 0.146, 0.7984], ["Ho", 0.5738, 0.961, 0.8185], ["O", 0.8944, 0.2998, 0.7798], ["O", 0.1065, 0.3804, 0.7668], ["O", 0.1002, 0.1447, 0.7186], ["O", 0.2406, 0.7352, 0.4819], ["O", 0.0108, 0.5675, 0.8857], ["Ta", 0.0123, 0.4975, 0.9368], ["O", 0.554, 0.141, 0.5453]]}, "structure_after_r2scan": {"lattice_angstrom": [[11.361, 0.0, 0.0], [0.0, 11.361, 0.0], [0.0, 0.0, 32.726]], "sites_fractional": [["Ge", 0.0154, 0.0148, 0.4317], ["Ge", 0.2249, 0.2257, 0.4354], ["Ge", 0.9975, 0.484, 0.4278], ["Ge", 0.2756, 0.7754, 0.4324], ["Ge", 0.4834, 0.9772, 0.4235], ["Ge", 0.7852, 0.2854, 0.4334], ["Ge", 0.5218, 0.5318, 0.438], ["Ge", 0.7467, 0.7351, 0.4468], ["Ge", 0.1293, 0.3659, 0.3883], ["Ge", 0.369, 0.1263, 0.3896], ["Ge", 0.129, 0.8779, 0.3903], ["Ge", 0.3778, 0.6258, 0.3922], ["Ge", 0.6271, 0.3832, 0.3951], ["Ge", 0.8772, 0.1301, 0.391], ["Ge", 0.6425, 0.8674, 0.3937], ["Ge", 0.8752, 0.6305, 0.3946], ["Ge", 0.0005, 0.2488, 0.3455], ["Ge", 0.2495, 0.001, 0.3455], ["Ge", 0.9995, 0.7509, 0.3485], ["Ge", 0.2528, 0.4999, 0.3478], ["Ge", 0.5019, 0.2543, 0.3492], ["Ge", 0.7515, 0.0014, 0.3481], ["Ge", 0.5063, 0.7502, 0.3484], ["Ge", 0.7512, 0.5051, 0.3488], ["Ge", 0.125, 0.125, 0.3038], ["Ge", 0.375, 0.375, 0.3038], ["Ge", 0.125, 0.625, 0.3038], ["Ge", 0.375, 0.875, 0.3038], ["Ge", 0.625, 0.125, 0.3038], ["Ge", 0.875, 0.375, 0.3038], ["Ge", 0.625, 0.625, 0.3038], ["Ge", 0.875, 0.875, 0.3038], ["Ge", 0.0, 0.0, 0.2604], ["Ge", 0.25, 0.25, 0.2604], ["Ge", 0.0, 0.5, 0.2604], ["Ge", 0.25, 0.75, 0.2604], ["Ge", 0.5, 0.0, 0.2604], ["Ge", 0.75, 0.25, 0.2604], ["Ge", 0.5, 0.5, 0.2604], ["Ge", 0.75, 0.75, 0.2604], ["Ge", 0.125, 0.375, 0.217], ["Ge", 0.375, 0.125, 0.217], ["Ge", 0.125, 0.875, 0.217], ["Ge", 0.375, 0.625, 0.217], ["Ge", 0.625, 0.375, 0.217], ["Ge", 0.875, 0.125, 0.217], ["Ge", 0.625, 0.875, 0.217], ["Ge", 0.875, 0.625, 0.217], ["Ge", 0.0, 0.25, 0.1736], ["Ge", 0.25, 0.0, 0.1736], ["Ge", 0.0, 0.75, 0.1736], ["Ge", 0.25, 0.5, 0.1736], ["Ge", 0.5, 0.25, 0.1736], ["Ge", 0.75, 0.0, 0.1736], ["Ge", 0.5, 0.75, 0.1736], ["Ge", 0.75, 0.5, 0.1736], ["Ge", 0.125, 0.125, 0.1302], ["Ge", 0.375, 0.375, 0.1302], ["Ge", 0.125, 0.625, 0.1302], ["Ge", 0.375, 0.875, 0.1302], ["Ge", 0.625, 0.125, 0.1302], ["Ge", 0.875, 0.375, 0.1302], ["Ge", 0.625, 0.625, 0.1302], ["Ge", 0.875, 0.875, 0.1302], ["Ge", 0.9924, 0.004, 0.0868], ["Ge", 0.2564, 0.2464, 0.0868], ["Ge", 0.0073, 0.4959, 0.087], ["Ge", 0.25, 0.7506, 0.0839], ["Ge", 0.4984, 0.0002, 0.0844], ["Ge", 0.7431, 0.2519, 0.0848], ["Ge", 0.4983, 0.5009, 0.0857], ["Ge", 0.7515, 0.7455, 0.0873], ["Ge", 0.1522, 0.3888, 0.0451], ["Ge", 0.3686, 0.1197, 0.038], ["Ge", 0.1124, 0.877, 0.0435], ["Ge", 0.3754, 0.6213, 0.038], ["Ge", 0.6263, 0.3848, 0.0402], ["Ge", 0.8727, 0.131, 0.0401], ["Ge", 0.6286, 0.8709, 0.0432], ["Ge", 0.8695, 0.6096, 0.0451], ["Ge", 0.0169, 0.2659, 0.0095], ["Ge", 0.1937, 0.0332, 0.9996], ["Ge", 0.9815, 0.746, 0.0037], ["Ge", 0.29, 0.4815, 0.9845], ["Ge", 0.4848, 0.2641, 0.9986], ["Ge", 0.7776, 0.9638, 0.9987], ["Ge", 0.5269, 0.7324, 0.9969], ["Ge", 0.7437, 0.5206, 0.9892], ["O", 0.8144, 0.8932, 0.718], ["O", 0.4166, 0.8287, 0.7927], ["O", 0.4711, 0.4975, 0.4891], ["O", 0.8796, 0.8516, 0.9756], ["O", 0.2266, 0.6267, 0.5581], ["O", 0.1982, 0.4611, 0.8381], ["O", 0.5251, 0.4024, 0.6993], ["O", 0.6249, 0.1528, 0.8827], ["O", 0.4656, 0.5061, 0.8717], ["O", 0.1128, 0.1204, 0.4562], ["O", 0.8444, 0.5651, 0.9483], ["Ta", 0.9905, 0.1974, 0.6671], ["Ta", 0.9204, 0.6615, 0.8402], ["O", 0.7112, 0.2462, 0.5751], ["O", 0.384, 0.8792, 0.449], ["Ta", 0.8309, 0.921, 0.7726], ["O", 0.366, 0.574, 0.9463], ["Ta", 0.5916, 0.4666, 0.7503], ["O", 0.959, 0.0177, 0.7786], ["O", 0.1598, 0.1901, 0.649], ["O", 0.8663, 0.1778, 0.8465], ["O", 0.2387, 0.6632, 0.6791], ["O", 0.8927, 0.3872, 0.4513], ["O", 0.4192, 0.4025, 0.7674], ["O", 0.2626, 0.2723, 0.4835], ["Ta", 0.1263, 0.5229, 0.7944], ["O", 0.4267, 0.0047, 0.9457], ["Ho", 0.0385, 0.1902, 0.7875], ["Ta", 0.4825, 0.9599, 0.665], ["O", 0.3884, 0.2592, 0.6187], ["O", 0.4317, 0.0103, 0.8699], ["O", 0.7026, 0.6979, 0.5959], ["Ta", 0.6828, 0.2864, 0.9207], ["Ta", 0.4386, 0.6515, 0.9035], ["O", 0.1012, 0.1519, 0.9828], ["O", 0.8932, 0.7777, 0.8851], ["O", 0.8167, 0.0409, 0.5354], ["O", 0.6292, 0.2513, 0.6474], ["O", 0.3388, 0.7295, 0.8697], ["O", 0.9461, 0.9393, 0.4715], ["O", 0.0211, 0.3468, 0.907], ["Ho", 0.2315, 0.8052, 0.8162], ["O", 0.5713, 0.6017, 0.7945], ["O", 0.0973, 0.2056, 0.852], ["O", 0.9555, 0.2664, 0.6173], ["O", 0.6883, 0.3787, 0.8725], ["O", 0.2463, 0.1749, 0.7683], ["O", 0.8835, 0.8422, 0.5813], ["O", 0.2405, 0.5883, 0.7593], ["O", 0.5191, 0.3818, 0.5709], ["Ta", 0.4711, 0.0174, 0.5219], ["O", 0.6178, 0.3961, 0.804], ["Ta", 0.2504, 0.1674, 0.7047], ["Ta", 0.5749, 0.7929, 0.5959], ["O", 0.6056, 0.6607, 0.8861], ["O", 0.7398, 0.2357, 0.4829], ["O", 0.5348, 0.0411, 0.4701], ["Ho", 0.712, 0.2243, 0.8106], ["O", 0.1072, 0.4554, 0.6248], ["O", 0.5687, 0.1959, 0.956], ["Ho", 0.1655, 0.1664, 0.5272], ["O", 0.0165, 0.5222, 0.54], ["O", 0.4808, 0.6456, 0.5754], ["Ta", 0.2957, 0.009, 0.9059], ["Ta", 0.9963, 0.4066, 0.5841], ["O", 0.505, 0.6052, 0.7246], ["O", 0.4149, 0.205, 0.7232], ["O", 0.9521, 0.3875, 0.9817], ["Ta", 0.9664, 0.187, 0.8892], ["Ho", 0.0431, 0.8626, 0.9161], ["O", 0.1998, 0.9454, 0.9527], ["O", 0.0935, 0.679, 0.8241], ["O", 0.8692, 0.4923, 0.5974], ["O", 0.375, 0.3507, 0.9728], ["O", 0.3314, 0.0313, 0.6815], ["Ta", 0.3885, 0.25, 0.7898], ["Ta", 0.5686, 0.2316, 0.7009], ["O", 0.6504, 0.827, 0.7774], ["Ta", 0.2439, 0.3449, 0.6265], ["O", 0.2564, 0.3342, 0.6905], ["O", 0.6596, 0.6562, 0.9796], ["Ho", 0.7272, 0.7702, 0.9209], ["O", 0.6676, 0.4177, 0.9544], ["O", 0.6932, 0.5338, 0.5326], ["Ta", 0.1061, 0.7099, 0.7108], ["Ta", 0.8083, 0.2034, 0.5338], ["O", 0.1498, 0.8111, 0.7523], ["Ho", 0.3416, 0.5035, 0.7077], ["O", 0.7923, 0.759, 0.4973], ["O", 0.641, 0.886, 0.6394], ["O", 0.9567, 0.2748, 0.5383], ["O", 0.6932, 0.9661, 0.9514], ["Ta", 0.5392, 0.5174, 0.5415], ["O", 0.186, 0.9174, 0.8711], ["Ta", 0.6177, 0.5208, 0.8465], ["O", 0.9475, 0.5279, 0.7995], ["O", 0.01, 0.7872, 0.6742], ["Ta", 0.521, 0.7518, 0.7571], ["O", 0.1823, 0.3041, 0.574], ["O", 0.4291, 0.8145, 0.629], ["O", 0.9821, 0.0369, 0.9103], ["O", 0.5465, 0.8866, 0.5488], ["Ta", 0.9143, 0.4308, 0.7454], ["O", 0.4923, 0.8426, 0.7105], ["O", 0.014, 0.5754, 0.7267], ["O", 0.499, 0.773, 0.9446], ["O", 0.0153, 0.7535, 0.5246], ["O", 0.1712, 0.4659, 0.9475], ["O", 0.6174, 0.6469, 0.4524], ["O", 0.5034, 0.0646, 0.6185], ["O", 0.772, 0.5907, 0.845], ["Ta", 0.5672, 0.0245, 0.9148], ["Ho", 0.3088, 0.6584, 0.6148], ["Ta", 0.9368, 0.9146, 0.5314], ["O", 0.5786, 0.0611, 0.6966], ["O", 0.0905, 0.5474, 0.4645], ["O", 0.7229, 0.0324, 0.7968], ["O", 0.6294, 0.9048, 0.8802], ["O", 0.8291, 0.2282, 0.9293], ["O", 0.9079, 0.0618, 0.6601], ["O", 0.7549, 0.4954, 0.7393], ["Ho", 0.2163, 0.3347, 0.8869], ["O", 0.2545, 0.1587, 0.9119], ["Ho", 0.8439, 0.6464, 0.5541], ["O", 0.3382, 0.4842, 0.6364], ["Ta", 0.1254, 0.6372, 0.5137], ["O", 0.6635, 0.2743, 0.743], ["O", 0.0489, 0.6842, 0.9592], ["Ho", 0.8517, 0.883, 0.6527], ["O", 0.9291, 0.3289, 0.6988], ["O", 0.3139, 0.0381, 0.5274], ["Ta", 0.5434, 0.2245, 0.5984], ["O", 0.3461, 0.2746, 0.8419], ["O", 0.0577, 0.0081, 0.5453], ["O", 0.882, 0.7837, 0.8014], ["O", 0.5162, 0.1481, 0.799], ["Ho", 0.5561, 0.9633, 0.8191], ["O", 0.8729, 0.3017, 0.7785], ["O", 0.083, 0.3797, 0.7653], ["O", 0.0853, 0.1494, 0.7184], ["O", 0.2309, 0.73, 0.481], ["O", 0.9933, 0.5674, 0.8854], ["Ta", 0.0023, 0.499, 0.9372], ["O", 0.5302, 0.1512, 0.544]]}, "definitions": "The barrier for holes is the channel's valence edge less the insulator's, and that for electrons is the insulator's conduction edge less the channel's. By our own rule, the glass's valence edge passes over one filled level for every 20 anions, which in oxides usually puts it 0.2 to 0.7 eV under the highest, and with nitrogen can put it further. Its conduction edge passes over up to as many empty levels that are spread over fewer than ten atoms.", "run_times": ["r²SCAN and HSE06 on the channel's crystal in our DFT code (8 atoms): 44 s on 16 vCPUs (Intel Xeon).", "melt, quench and vibrations of the glass with PET-MAD, 6 runs (96 atoms): 1,197 to 1,975 s each on 4 vCPUs (AMD EPYC).", "r²SCAN relaxation of the glass in our DFT code, 6 runs (96 atoms): 202 to 640 s each on 16 vCPUs (AMD EPYC, Intel Xeon).", "levels of the glass in our DFT code, once with HSE06 and twice with dielectric-dependent PBE0, 6 runs (96 atoms): 179 to 404 s each on 16 vCPUs (AMD EPYC, Intel Xeon).", "melt and quench of the insulator on the channel with PET-MAD, 10 runs (232 atoms): 652 to 1,073 s each on 16 vCPUs (AMD EPYC, Intel Xeon).", "r²SCAN relaxation of the stack in our DFT code, 10 runs (232 atoms): 427 to 1,250 s each on 16 vCPUs (AMD EPYC, Intel Xeon)."]}